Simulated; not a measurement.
{"formula": "C16H30Si2", "space_group": "P-1", "property": "relaxed structure and formation energy", "method": {"name": "r²SCAN+rVV10", "program": "dft", "known_error": "On molecular and organic crystals with hydrogen in our tests, none with a Hubbard U, it put 14 formation energies 0.1 eV per atom below their measured enthalpies, and made volumes 5% too small, on average. Its competing phases and elements may have used any of our builds. Put on one zero, their energies agreed within 0.13 meV per atom in nine of ten, but about one magnetic run in fifty ended in another state."}, "notes": ["The hull is built from a list of measured and predicted phases of these elements, in the same method. Most of those were relaxed by a learned potential and then loosely by DFT, which in a few left the potential's cell as it was.", "The formation energy leaves out zero-point energy, which matters with so much hydrogen.", "The cohesive energy is relative to free atoms, and not to free molecules.", "An organic compound can lie far above the hull and still keep, since its bonds change only over high barriers.", "The groups are judged by their atoms' distances, and leave out bonds to metals.", "A label such as C1 counts that element's sites, in the structure's order.", "The formation energy is relative to diamond Si, graphite and H₂ molecules.", "Our list of phases has no other structure of this formula, so none was compared.", "In a crystal of molecules, the gap in r²SCAN+rVV10 was typically 35 to 45% narrower than by G₀W₀ in our tests."], "structure": {"cell": {"a": 6.167, "b": 8.835, "c": 8.791, "alpha": 70.16, "beta": 72.19, "gamma": 84.26}, "sites": [["Si", "2i", 0.0531, 0.265, 0.3073], ["C", "2i", 0.0263, 0.2427, 0.1095], ["C", "2i", 0.0568, 0.9209, 0.5056], ["C", "2i", 0.1151, 0.557, 0.6527], ["C", "2i", 0.2337, 0.8994, 0.3855], ["C", "2i", 0.359, 0.2996, 0.2823], ["C", "2i", 0.3774, 0.7981, 0.1449], ["C", "2i", 0.3504, 0.1224, 0.7248], ["C", "2i", 0.4085, 0.8624, 0.2753], ["H", "2i", 0.0243, 0.4464, 0.74], ["H", "2i", 0.1161, 0.3407, -0.001], ["H", "2i", 0.0986, 0.1293, 0.0933], ["H", "2i", 0.1391, 0.5582, 0.524], ["H", "2i", 0.1523, 0.7537, 0.8881], ["H", "2i", 0.1998, 0.8027, 0.1457], ["H", "2i", 0.2833, 0.5534, 0.6708], ["H", "2i", 0.2506, 0.0445, 0.8481], ["H", "2i", 0.2673, 0.2401, 0.7026], ["H", "2i", 0.3729, 0.3391, 0.384], ["H", "2i", 0.3422, 0.0732, 0.6286], ["H", "2i", 0.4329, 0.3935, 0.162], ["H", "2i", 0.4339, 0.6726, 0.1704], ["H", "2i", 0.4616, 0.1913, 0.2842], ["H", "2i", 0.4813, 0.8649, 0.0177]], "relaxed_in": "r²SCAN+rVV10", "before_relaxation": {"source": "a measured one from the Crystallography Open Database", "space_group": "P-1", "cell": {"a": 6.363, "b": 8.963, "c": 9.157, "alpha": 70.76, "beta": 72.13, "gamma": 83.41}, "sites": [["Si", "2i", 0.0475, 0.2548, 0.3063], ["C", "2i", 0.0172, 0.2187, 0.1249], ["C", "2i", 0.0534, 0.9196, 0.5085], ["C", "2i", 0.1205, 0.5676, 0.6635], ["C", "2i", 0.2218, 0.8929, 0.3936], ["C", "2i", 0.3426, 0.2927, 0.2743], ["C", "2i", 0.3565, 0.7907, 0.162], ["C", "2i", 0.3752, 0.1335, 0.7153], ["C", "2i", 0.3895, 0.8532, 0.2875], ["H", "2i", 0.0572, 0.4735, 0.7524], ["H", "2i", 0.0873, 0.3041, 0.028], ["H", "2i", 0.0883, 0.1176, 0.1169], ["H", "2i", 0.1202, 0.5557, 0.561], ["H", "2i", 0.14, 0.7847, 0.8656], ["H", "2i", 0.1983, 0.7889, 0.174], ["H", "2i", 0.2725, 0.5801, 0.6614], ["H", "2i", 0.2928, 0.0675, 0.8224], ["H", "2i", 0.3066, 0.239, 0.6915], ["H", "2i", 0.3549, 0.33, 0.3606], ["H", "2i", 0.3733, 0.0854, 0.6339], ["H", "2i", 0.399, 0.3734, 0.1697], ["H", "2i", 0.4185, 0.6833, 0.1765], ["H", "2i", 0.4292, 0.1948, 0.2757], ["H", "2i", 0.4312, 0.8593, 0.0539]]}}, "values": {"formation_energy_eV_per_atom": -0.105, "energy_above_hull_meV_per_atom": 123, "cohesive_energy_eV_per_atom": 4.34, "band_gap_eV": 3.94, "gap_is_direct": false, "least_direct_gap_eV": 4.02, "density_g_per_cm3": 1.08, "volume_Å3_per_atom": 8.94, "magnetic_order": "none", "covalent_groups_of_non_metals_per_formula_unit": {"C16H30Si2": 1}, "dimensions_of_bonding": 0, "is_polar": false, "nearest_neighbours_Å": {"C–H": 1.09, "C–C": 1.31, "Si–C": 1.87}, "neighbours": {"Si": "4 C (2 at 1.87, 1 at 1.88 and 1 at 1.89 Å) [SiC₄ tetrahedron]", "C1, C3 and C5": "3 H at 1.09 to 1.10 Å and 1 Si at 1.87 to 1.88 Å", "C2": "2 C at 1.32 and 1.49 Å (123° apart) and 1 Si at 1.89 Å", "C4": "2 C at 1.31 and 1.32 Å (174° apart)", "C6 and C7": "3 H at 1.09 to 1.10 Å and 1 C at 1.51 Å", "C8": "3 C (1 at 1.31 and 2 at 1.51 Å)", "H1, H2, H3, H4, H5, H6, H7, H8, H9, H10, H11, H12, H13, H14 and H15": "1 C at 1.09 to 1.10 Å"}, "lowest_mixture_of_other_formulas": [{"formula": "CH4", "space_group": "I-43m", "share_of_atoms": 0.781, "formation_energy_eV_per_atom": -0.258, "structure_is_from": "the Materials Project"}, {"formula": "C", "share_of_atoms": 0.135}, {"formula": "SiC", "space_group": "P6_3mc", "share_of_atoms": 0.083, "formation_energy_eV_per_atom": -0.324, "structure_is_from": "the Materials Project"}], "energy_above_that_mixture_meV_per_atom": 123}, "measured": ["Measured at 178 K: a = 6.363 Å, b = 8.963 Å, c = 9.157 Å, α = 70.76°, β = 72.13° and γ = 83.41° (Jones et al., Acta Crystallographica E, 2003; COD 2201778). The relaxed volume is 8.6% smaller. In the measured cell, the relaxed fractional coordinates put every atom but H within 0.22 Å of its measured place, and every H within 0.40 Å. A measured place of H is often rough, above all where it was found with X-rays, which hardly see H and put it too near the atom that it is bonded to.", "Measured: volume 9.78 Å³/atom (178 K, diffraction)."], "notes_on_the_results": {"notes": ["DFT reaches this structure both by itself and after a learned potential has taken the relaxation's first steps. No distortion of lower symmetry was looked for, except any that an order of spins or orbitals brings, so the crystal may be unstable against one.", "Its volume ends 9% smaller than in the measured structure from which it began. The calculation leaves out thermal and zero-point expansion.", "The strongest bonds, judged by their lengths, form separate Si₂C₁₆H₃₀ groups, and the shortest contact between those is H–H at 2.26 Å. Between atoms other than H it is C–C at 3.65 Å.", "No moments survive from a start with parallel spins.", "The band gap is indirect, from the zone-boundary point k = (0, 0.5, 0) to the zone-boundary point k = (0.5, 0, 0). The least direct gap lies at a point near k = (0.31, −0.35, 0.23). Here k is in the reciprocal axes of the conventional cell."]}, "run_times": {"relaxation_and_ground_state": ["The learned potential PET-MAD, first guess at the structure, which DFT may not use (48 atoms): 39 s on 4 vCPUs (AMD EPYC).", "r²SCAN+rVV10 single point, 2 runs (48 atoms, 24 k-points, spin-polarised): 10 to 11 s each on 16 vCPUs (AMD EPYC).", "r²SCAN+rVV10 relaxation, 4 runs (48 atoms): from 10 s (36 k-points, 2 steps) to 23 s (24 k-points, 12 steps) on 16 vCPUs (AMD EPYC), summing to 59 s.", "r²SCAN+rVV10 single point with band energies, 2 runs (48 atoms, 36 k-points): 13 s (bands at 117 k-points) and 15 s (bands at 61 k-points) on 16 vCPUs (AMD EPYC).", "Together these used 31 vCPU-minutes."]}}